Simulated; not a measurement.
{"series": "Guests making the same hops into vacancies of amorphous Ta₄₀W₃₅Si₂₅: hop 3, between sites of W", "what_changes": "the guest", "about": "These values are gathered from the members' own records, and the series may have further members that aren't given here. A pair of members is compared in the methods that have both. The methods disagree on it if two put it in opposite orders, each by more than any stated margin, and it's otherwise too close to tell if one is within that margin. Signs are counted likewise. A percentage is null where the mean size is within the margin. Agreement between methods doesn't show that they're right.", "quantities": [{"quantity": "the energy of putting the guest on that site, against both elements, in eV", "methods_and_checks": ["Plane-wave PAW DFT, on paths that a learned potential proposed, in cells of 100 to 120 atoms that learned potentials quenched. The other methods are single points on them, and PBEsol's and RPBE's are scaled to their own volumes. This sort of host hasn't been checked. In metallic glasses, changes between guests in the main method's mean activation over the host's own atom missed those in measured activation energies of diffusion by 105% of their size. Sites differ, and one guest's barriers in one host scatter by a median 60% of their mean."], "members": [{"member": "Li", "r²SCAN": 0.65, "PBEsol": 0.74, "RPBE": 0.63}, {"member": "Be", "r²SCAN": 0.18, "PBEsol": 0.27, "RPBE": 0.2}, {"member": "B", "r²SCAN": 0.9, "PBEsol": 0.9, "RPBE": 0.89}, {"member": "Mg", "r²SCAN": 0.7, "PBEsol": 0.8, "RPBE": 0.73}, {"member": "Al", "r²SCAN": -0.55, "PBEsol": -0.43, "RPBE": -0.46}, {"member": "Si", "r²SCAN": -0.48, "PBEsol": -0.62, "RPBE": -0.42}, {"member": "P", "r²SCAN": -0.25, "PBEsol": -0.48, "RPBE": -0.15}, {"member": "K", "r²SCAN": 6.11, "PBEsol": 5.82, "RPBE": 6.17}, {"member": "Ti", "r²SCAN": -0.65, "PBEsol": -0.59, "RPBE": -0.56}, {"member": "V", "r²SCAN": -0.44, "PBEsol": -0.34, "RPBE": -0.37}, {"member": "Cr"}, {"member": "Mn"}, {"member": "Fe"}, {"member": "Co"}, {"member": "Ni"}, {"member": "Cu", "r²SCAN": 0.2, "PBEsol": 0.23, "RPBE": 0.21}, {"member": "Zn", "r²SCAN": 0.09, "PBEsol": 0.17, "RPBE": 0.2}, {"member": "Ga", "r²SCAN": -0.25, "PBEsol": -0.23, "RPBE": -0.11}, {"member": "Ge", "r²SCAN": 0.03, "PBEsol": -0.13, "RPBE": 0.09}, {"member": "Y", "r²SCAN": 1.73, "PBEsol": 1.5, "RPBE": 1.6}, {"member": "Zr", "r²SCAN": 0.08, "PBEsol": 0.03, "RPBE": 0.06}, {"member": "Nb", "r²SCAN": -0.29, "PBEsol": -0.24, "RPBE": -0.26}, {"member": "Ru", "r²SCAN": -0.8, "PBEsol": -0.7, "RPBE": -0.74}, {"member": "Rh", "r²SCAN": -1.11}, {"member": "Pd", "r²SCAN": -0.55, "PBEsol": -0.64, "RPBE": -0.56}, {"member": "Ag", "r²SCAN": 1.03, "PBEsol": 0.86, "RPBE": 1.0}, {"member": "In", "r²SCAN": 0.87, "PBEsol": 0.9, "RPBE": 1.1}, {"member": "Sn", "r²SCAN": 0.71, "PBEsol": 0.68, "RPBE": 0.85}, {"member": "Sb", "r²SCAN": 1.0, "PBEsol": 0.82, "RPBE": 1.07}, {"member": "La", "r²SCAN": 2.98, "PBEsol": 2.6, "RPBE": 2.8}, {"member": "Hf", "r²SCAN": -0.09, "PBEsol": -0.09, "RPBE": -0.04}, {"member": "Ta", "r²SCAN": -0.31, "PBEsol": -0.25, "RPBE": -0.26}, {"member": "Re", "r²SCAN": -0.48, "PBEsol": -0.37, "RPBE": -0.39}, {"member": "Ir", "r²SCAN": -1.35, "PBEsol": -1.23, "RPBE": -1.25}, {"member": "Pt", "r²SCAN": -1.31, "PBEsol": -1.27, "RPBE": -1.22}, {"member": "Au", "r²SCAN": 0.14, "PBEsol": 0.02, "RPBE": 0.16}, {"member": "Bi", "r²SCAN": 2.52, "PBEsol": 2.23, "RPBE": 2.51}]}, {"quantity": "the guest's binding to the vacancy, positive where they attract, in eV", "methods_and_checks": ["Plane-wave PAW DFT, on paths that a learned potential proposed, in cells of 100 to 120 atoms that learned potentials quenched. The other methods are single points on them, and PBEsol's and RPBE's are scaled to their own volumes. This sort of host hasn't been checked. In metallic glasses, changes between guests in the main method's mean activation over the host's own atom missed those in measured activation energies of diffusion by 105% of their size. Sites differ, and one guest's barriers in one host scatter by a median 60% of their mean."], "members": [{"member": "Li", "r²SCAN": 0.04, "PBEsol": 0.1, "RPBE": 0.04}, {"member": "Be", "r²SCAN": 0.36, "PBEsol": 0.43, "RPBE": 0.34}, {"member": "B", "r²SCAN": 0.61, "PBEsol": 0.66, "RPBE": 0.57}, {"member": "Mg", "r²SCAN": -0.1, "PBEsol": -0.07, "RPBE": -0.09}, {"member": "Al", "r²SCAN": 0.05, "PBEsol": 0.08, "RPBE": 0.04}, {"member": "Si", "r²SCAN": 0.31, "PBEsol": 0.35, "RPBE": 0.29}, {"member": "P", "r²SCAN": 0.55, "PBEsol": 0.57, "RPBE": 0.52}, {"member": "K", "note": "The guest's places with and without the vacancy are 1.8 Å apart, so the difference between two sites would count as binding."}, {"member": "Ti", "r²SCAN": -0.14, "PBEsol": -0.12, "RPBE": -0.13}, {"member": "V", "note": "Its record lists a doubt.", "r²SCAN": 0.08, "PBEsol": 0.1, "RPBE": 0.07}, {"member": "Cr"}, {"member": "Mn"}, {"member": "Fe"}, {"member": "Co"}, {"member": "Ni"}, {"member": "Cu", "r²SCAN": 0.31, "PBEsol": 0.36, "RPBE": 0.27}, {"member": "Zn", "r²SCAN": 0.17, "PBEsol": 0.22, "RPBE": 0.13}, {"member": "Ga", "r²SCAN": 0.18, "PBEsol": 0.21, "RPBE": 0.14}, {"member": "Ge", "r²SCAN": 0.3, "PBEsol": 0.31, "RPBE": 0.26}, {"member": "Y", "note": "The guest's places with and without the vacancy are 1.6 Å apart, so the difference between two sites might count as binding."}, {"member": "Zr", "r²SCAN": -0.26, "PBEsol": -0.27, "RPBE": -0.23}, {"member": "Nb", "r²SCAN": -0.18, "PBEsol": -0.17, "RPBE": -0.16}, {"member": "Ru", "r²SCAN": 0.19, "PBEsol": 0.2, "RPBE": 0.16}, {"member": "Rh", "r²SCAN": 0.27, "PBEsol": 0.27, "RPBE": 0.23}, {"member": "Pd", "r²SCAN": 0.27, "PBEsol": 0.27, "RPBE": 0.23}, {"member": "Ag", "r²SCAN": 0.19, "PBEsol": 0.2, "RPBE": 0.16}, {"member": "In", "r²SCAN": 0.09, "PBEsol": 0.09, "RPBE": 0.07}, {"member": "Sn", "r²SCAN": 0.16, "PBEsol": 0.15, "RPBE": 0.14}, {"member": "Sb", "note": "Its record lists a doubt.", "r²SCAN": 0.3, "PBEsol": 0.27, "RPBE": 0.27}, {"member": "La", "note": "The pair falls from its start with hardly any barrier, so that is no resting place."}, {"member": "Hf", "r²SCAN": -0.27, "PBEsol": -0.27, "RPBE": -0.25}, {"member": "Ta", "r²SCAN": -0.17, "PBEsol": -0.17, "RPBE": -0.16}, {"member": "Re", "r²SCAN": 0.09, "PBEsol": 0.11, "RPBE": 0.08}, {"member": "Ir", "r²SCAN": 0.3, "PBEsol": 0.29, "RPBE": 0.25}, {"member": "Pt", "r²SCAN": 0.33, "PBEsol": 0.31, "RPBE": 0.28}, {"member": "Au", "r²SCAN": 0.3, "PBEsol": 0.28, "RPBE": 0.25}, {"member": "Bi", "note": "Its record lists a doubt.", "r²SCAN": 0.38, "PBEsol": 0.31, "RPBE": 0.34}]}, {"quantity": "the hop's barrier, in eV", "methods_and_checks": ["Plane-wave PAW DFT, on paths that a learned potential proposed, in cells of 100 to 120 atoms that learned potentials quenched. The other methods are single points on them, and PBEsol's and RPBE's are scaled to their own volumes. This sort of host hasn't been checked. In metallic glasses, changes between guests in the main method's mean activation over the host's own atom missed those in measured activation energies of diffusion by 105% of their size. Sites differ, and one guest's barriers in one host scatter by a median 60% of their mean."], "members": [{"member": "Li", "r²SCAN": 1.33, "PBEsol": 1.4, "RPBE": 1.27}, {"member": "Be", "r²SCAN": 2.12, "PBEsol": 2.16, "RPBE": 1.96}, {"member": "B", "r²SCAN": 1.48, "PBEsol": 1.57, "RPBE": 1.38}, {"member": "Mg", "PBEsol": 1.49, "RPBE": 1.39}, {"member": "Al", "r²SCAN": 1.84, "PBEsol": 1.76, "RPBE": 1.64}, {"member": "Si", "r²SCAN": 1.74, "PBEsol": 1.77, "RPBE": 1.58}, {"member": "P", "r²SCAN": 1.6, "PBEsol": 1.71, "RPBE": 1.45}, {"member": "K", "note": "From both sites the guest relaxed to within 1 Å of one place, so it makes no hop between them."}, {"member": "Ti", "r²SCAN": 2.08, "PBEsol": 2.05, "RPBE": 1.94}, {"member": "V", "note": "Its record lists a doubt.", "r²SCAN": 2.41, "PBEsol": 2.42, "RPBE": 2.26}, {"member": "Cr"}, {"member": "Mn"}, {"member": "Fe"}, {"member": "Co"}, {"member": "Ni"}, {"member": "Cu", "r²SCAN": 2.11, "PBEsol": 2.14, "RPBE": 1.93}, {"member": "Zn", "PBEsol": 1.93, "RPBE": 1.67}, {"member": "Ga", "PBEsol": 1.84, "RPBE": 1.59}, {"member": "Ge", "r²SCAN": 1.26, "PBEsol": 1.31, "RPBE": 1.12}, {"member": "Y", "note": "Its record lists a doubt.", "r²SCAN": 1.57, "PBEsol": 1.5, "RPBE": 1.45}, {"member": "Zr", "r²SCAN": 1.71, "PBEsol": 1.69, "RPBE": 1.65}, {"member": "Nb", "r²SCAN": 2.27, "RPBE": 2.14}, {"member": "Ru", "r²SCAN": 2.34, "PBEsol": 2.36, "RPBE": 2.16}, {"member": "Rh", "r²SCAN": 2.33, "PBEsol": 2.34, "RPBE": 2.15}, {"member": "Pd", "PBEsol": 2.23, "RPBE": 2.02}, {"member": "Ag", "PBEsol": 1.95, "RPBE": 1.69}, {"member": "In", "r²SCAN": 1.07, "PBEsol": 1.04, "RPBE": 0.94}, {"member": "Sn", "r²SCAN": 1.03, "PBEsol": 1.04, "RPBE": 0.9}, {"member": "Sb", "note": "Its record lists a doubt.", "r²SCAN": 0.88, "PBEsol": 0.89, "RPBE": 0.79}, {"member": "La", "note": "The guest hardly rests at its start, as its path rises by under 0.05 eV, on the band or in the single points."}, {"member": "Hf", "PBEsol": 1.84, "RPBE": 1.78}, {"member": "Ta", "r²SCAN": 2.45, "PBEsol": 2.38, "RPBE": 2.28}, {"member": "W", "r²SCAN": 2.77, "PBEsol": 2.74, "RPBE": 2.59}, {"member": "Re", "r²SCAN": 2.73, "PBEsol": 2.74, "RPBE": 2.55}, {"member": "Ir", "r²SCAN": 2.6, "PBEsol": 2.57, "RPBE": 2.39}, {"member": "Pt", "r²SCAN": 2.49, "PBEsol": 2.47, "RPBE": 2.29}, {"member": "Au", "PBEsol": 2.23, "RPBE": 2.02}, {"member": "Bi", "note": "Its record lists a doubt.", "r²SCAN": 0.19, "PBEsol": 0.2, "RPBE": 0.16}]}, {"quantity": "the energy of forming the vacancy beside the guest and making the hop, over that for the host's own atom, in eV", "methods_and_checks": ["Plane-wave PAW DFT, on paths that a learned potential proposed, in cells of 100 to 120 atoms that learned potentials quenched. The other methods are single points on them, and PBEsol's and RPBE's are scaled to their own volumes. This sort of host hasn't been checked. In metallic glasses, changes between guests in the main method's mean activation over the host's own atom missed those in measured activation energies of diffusion by 105% of their size. Sites differ, and one guest's barriers in one host scatter by a median 60% of their mean."], "members": [{"member": "Li", "r²SCAN": -1.48, "PBEsol": -1.43, "RPBE": -1.36}, {"member": "Be", "r²SCAN": -1.01, "PBEsol": -1.0, "RPBE": -0.97}, {"member": "B", "r²SCAN": -1.91, "RPBE": -1.78}, {"member": "Mg", "PBEsol": -1.18, "RPBE": -1.11}, {"member": "Al", "r²SCAN": -0.98, "RPBE": -0.98}, {"member": "Si", "r²SCAN": -1.35, "PBEsol": -1.31, "RPBE": -1.3}, {"member": "P", "r²SCAN": -1.73, "PBEsol": -1.6, "RPBE": -1.66}, {"member": "K", "note": "From both sites the guest relaxed to within 1 Å of one place, so it makes no hop between them."}, {"member": "Ti", "r²SCAN": -0.55, "PBEsol": -0.56, "RPBE": -0.52}, {"member": "V", "note": "Its record lists a doubt.", "r²SCAN": -0.45, "PBEsol": -0.42, "RPBE": -0.4}, {"member": "Cr"}, {"member": "Mn"}, {"member": "Fe"}, {"member": "Co"}, {"member": "Ni"}, {"member": "Cu", "r²SCAN": -0.97, "PBEsol": -0.96, "RPBE": -0.93}, {"member": "Zn", "PBEsol": -1.02}, {"member": "Ga", "PBEsol": -1.11}, {"member": "Ge", "r²SCAN": -1.81, "PBEsol": -1.74, "RPBE": -1.73}, {"member": "Y", "note": "The guest's places with and without the vacancy are 1.6 Å apart, so the difference between two sites might count as binding."}, {"member": "Zr", "r²SCAN": -0.81, "PBEsol": -0.77, "RPBE": -0.71}, {"member": "Nb", "r²SCAN": -0.33, "PBEsol": -0.32, "RPBE": -0.29}, {"member": "Ru", "r²SCAN": -0.62, "PBEsol": -0.57, "RPBE": -0.59}, {"member": "Rh", "r²SCAN": -0.71, "PBEsol": -0.67, "RPBE": -0.67}, {"member": "Pd", "PBEsol": -0.78, "RPBE": -0.8}, {"member": "Ag", "PBEsol": -0.98}, {"member": "In", "r²SCAN": -1.79, "PBEsol": -1.79, "RPBE": -1.71}, {"member": "Sn", "PBEsol": -1.84}, {"member": "Sb", "note": "Its record lists a doubt.", "r²SCAN": -2.2, "PBEsol": -2.11, "RPBE": -2.07}, {"member": "La", "note": "The guest hardly rests at its start, as its path rises by under 0.05 eV, on the band or in the single points."}, {"member": "Hf", "r²SCAN": -0.61, "PBEsol": -0.62, "RPBE": -0.56}, {"member": "Ta", "r²SCAN": -0.15, "PBEsol": -0.18, "RPBE": -0.14}, {"member": "Re", "r²SCAN": -0.13, "PBEsol": -0.1, "RPBE": -0.12}, {"member": "Ir", "r²SCAN": -0.47, "PBEsol": -0.45, "RPBE": -0.45}, {"member": "Pt", "r²SCAN": -0.61, "PBEsol": -0.58, "RPBE": -0.57}, {"member": "Au", "PBEsol": -0.78, "RPBE": -0.82}, {"member": "Bi", "note": "Its record lists a doubt.", "r²SCAN": -2.96, "PBEsol": -2.84, "RPBE": -2.76}]}]}